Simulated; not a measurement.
{"formula": "Y2NiMnO6", "space_group": "P2_1/c", "property": "relaxed structure and formation energy", "method": {"name": "r²SCAN+U (U = 2.4 eV on Ni and 1.7 eV on Mn)", "program": "dft", "known_error": "On oxides and halides with a U in our tests, it missed measured formation enthalpies by 0.03 eV per atom and volumes by 1% on average. Its competing phases and elements may have used any of our builds. Put on one zero, their energies agreed within 0.13 meV per atom in nine of ten, but about one magnetic run in fifty ended in another state."}, "notes": ["A learned potential took the relaxation's first steps, and DFT finished it. No distortion of lower symmetry was looked for, except any that an order of spins or orbitals brings, so the crystal may be unstable against one.", "The hull is built from a list of measured and predicted phases of these elements, in the same method. Most of those were relaxed by a learned potential and then loosely by DFT, which in a few left the potential's cell as it was.", "The energies of the metals with a U, and of O₂, F₂ and Cl₂, each have a shift that is fitted to measured formation enthalpies.", "A label such as O1 counts that element's sites, in the structure's order.", "The formation energy is relative to hcp Y (ferromagnetic in r²SCAN, unlike the real metal; the moments lower that metal by about 40 meV per Y atom), Ni's fitted energy, Mn's fitted energy and O₂'s fitted energy.", "Our list of phases has no other structure of this formula, so none was compared.", "In our tests on oxides, the gap in r²SCAN with a U missed measured ones by 0.5 eV on average, and was about as often too wide as too narrow.", "r²SCAN+U can choose the wrong magnetic order, or give one to a crystal that really has none."], "structure": {"cell": {"a": 5.225, "b": 5.543, "c": 9.104, "beta": 124.6}, "sites": [["Y", "4e", 0.2303, 0.0707, 0.7489], ["Ni", "2a", 0, 0, 0], ["Mn", "2d", 0.5, 0, 0.5], ["O", "4e", 0.1515, 0.1874, 0.4488], ["O", "4e", 0.2613, 0.7084, 0.444], ["O", "4e", 0.3637, 0.035, 0.2582]], "relaxed_in": "r²SCAN+U (U = 2.4 eV on Ni and 1.7 eV on Mn)", "before_relaxation": {"source": "a calculated one from the Materials Project", "space_group": "P2_1/c", "cell": {"a": 5.28, "b": 5.6, "c": 9.206, "beta": 124.59}, "sites": [["Y", "4e", 0.2296, 0.0707, 0.7487], ["Ni", "2a", 0, 0, 0], ["Mn", "2d", 0.5, 0, 0.5], ["O", "4e", 0.1495, 0.1881, 0.4475], ["O", "4e", 0.2589, 0.7073, 0.4425], ["O", "4e", 0.3657, 0.0372, 0.2576]]}}, "values": {"formation_energy_eV_per_atom": -2.868, "energy_above_hull_meV_per_atom": 0, "band_gap_eV": 2.1, "gap_is_direct": false, "least_direct_gap_eV": 2.35, "density_g_per_cm3": 5.93, "volume_Å3_per_atom": 10.85, "magnetic_order": "ferromagnetic", "kind_of_order_is_decided_in_this_method": true, "net_moment_μB_per_formula_unit": 5.0, "dimensions_of_bonding": 3, "is_polar": false, "nearest_neighbours_Å": {"Mn–O": 1.9, "Ni–O": 2.03, "Y–O": 2.24}, "neighbours": {"Y": "8 O at 2.24 to 2.65 Å [1 more O at 3.12 Å]", "Ni": "6 O (2 at 2.03, 2 at 2.06 and 2 at 2.07 Å) [NiO₆ octahedron]", "Mn": "6 O (2 at 1.90, 2 at 1.91 and 2 at 1.92 Å) [MnO₆ octahedron]", "O1": "1 Mn at 1.91 Å, 1 Ni at 2.07 Å and 3 Y (1 at 2.28, 1 at 2.48 and 1 at 2.60 Å)", "O2": "1 Mn at 1.92 Å, 1 Ni at 2.06 Å and 3 Y (1 at 2.29, 1 at 2.46 and 1 at 2.65 Å)", "O3": "1 Mn at 1.90 Å, 1 Ni at 2.03 Å and 2 Y at 2.24 and 2.28 Å"}, "shortest_distances_of_other_pairs_Å": {"Y–Ni": 3.02, "Y–Mn": 3.04, "Y–Y": 3.68, "Ni–Mn": 3.75}, "lowest_mixture_of_other_formulas": [{"formula": "Y2Mn2O7", "space_group": "Fd-3m", "share_of_atoms": 0.55, "formation_energy_eV_per_atom": -2.906, "structure_is_from": "the Materials Project"}, {"formula": "Y2O3", "space_group": "Ia-3", "share_of_atoms": 0.25, "formation_energy_eV_per_atom": -3.96, "structure_is_from": "the Materials Project"}, {"formula": "NiO", "space_group": "Fm-3m", "share_of_atoms": 0.2, "formation_energy_eV_per_atom": -1.234, "structure_is_from": "the Materials Project"}], "energy_above_that_mixture_meV_per_atom": -33}, "measured": ["The measured optical gap is 1.68 eV, assuming direct allowed transitions, at an unstated temperature, from a Tauc plot of absorption, on a polycrystal with some impurity phases, taken here to be of the form with space group P2_1/c (Nasir et al., arXiv:1808.00170, 2018).", "The measured magnetic order is ferromagnetic, at 10 K, by neutron diffraction, on a powder (Nhalil et al., arXiv:1609.04511, 2016).", "The measured Curie temperature is 81 K, from the magnetisation's slope with temperature, on a polycrystal (Nhalil et al., arXiv:1609.04511, 2016).", "The measured Weiss temperature is 84 K, by magnetic susceptibility, on a polycrystal (Nhalil et al., arXiv:1609.04511, 2016).", "A real order can be non-collinear, or repeat over a longer distance than any of the few arrangements that are calculated.", "Measured: band gap 1.68 eV (monoclinic B-site ordered double perovskite, ceramic, UV-visible absorption).", "Measured: saturation moment per atom 0.497 μB (polycrystal, 5 K, magnetization up to 5 T).", "Measured: saturation moment per atom 0.485 μB (polycrystal, magnetisation at 5 K and 5 T)."], "notes_on_the_results": {"notes": ["Through its 8 O, Y shares faces with 1 Ni and 1 Mn, edges with 4 Y, 2 Ni and 2 Mn, and corners with 6 Y, 1 Ni and 1 Mn. Through its 6 O, Ni shares faces with 2 Y, edges with 4 Y, and corners with 2 Y and 6 Mn. Through its 6 O, Mn shares faces with 2 Y, edges with 4 Y, and corners with 2 Y and 6 Ni.", "The relaxed crystal is itself among the listed phases, one from the Materials Project, and the Materials Project or the COD lists a sample in its space group.", "Occupations of the d shells' natural orbitals, out of 1 for each spin, with U = 1.7 eV on Mn and 2.4 eV on Ni: Ni, majority 1.00 × 2, 0.99, 0.98 × 2 and minority 0.99 × 3, 0.16, 0.15; Mn, majority 0.99 × 3, 0.52, 0.51 and minority 0.31, 0.30, 0.14, 0.12, 0.11.", "The band gap is indirect, from the zone-boundary point k = (0.5, 0, 0) to the zone-boundary point k = (0.5, 0.5, −0.5). Both edges of the gap belong to the majority spin. The least direct gap within one spin lies at the zone-boundary point k = (0.5, 0.5, −0.5). Here k is in the reciprocal axes of the conventional cell."]}, "run_times": {"relaxation_and_ground_state": ["r²SCAN+U single point, 8 runs (20 atoms): from 13 s (48 k-points, light settings) to 21 s (48 k-points, spin-polarised) on 4 vCPUs (AMD EPYC), summing to 2.1 min.", "r²SCAN+U single point, 18 runs (spin-polarised): from 7 s (20 atoms, 48 k-points, light settings) to 87 s (40 atoms, 100 k-points) on 16 vCPUs, summing to 6.8 min.", "r²SCAN+U relaxation, 4 runs (spin-polarised): from 12 s (20 atoms, 48 k-points, 5 steps) to 34 s (40 atoms, 24 k-points, 5 steps) on 16 vCPUs, summing to 1.8 min.", "r²SCAN+U single point with band energies, 4 runs (20 atoms, 200 k-points, spin-polarised): from 13 s (bands at 6 k-points) to 34 s (bands at 116 k-points) on 16 vCPUs (AMD EPYC), summing to 89 s.", "Together these used 2.8 vCPU-hours."]}}